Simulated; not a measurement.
{"formula": "HgCd4S5", "space_group": "R3m", "property": "effective masses", "method": {"name": "r²SCAN+rVV10 without spin–orbit coupling or phonons, as the bare bands' conductivity masses, averaged over each edge's carriers at 300 K", "program": "The DFT code and BoltzTraP2 26.3.1", "known_error": "In our tests against HSE06 with spin–orbit coupling, r²SCAN's mean masses were 8% off for the electrons of 12 semiconductors and 13% off for the holes of nine, which were mostly too light."}, "notes": ["A carrier's mass is the harmonic mean over directions.", "The distance to the next band is the least at one k-point, among the states within 0.1 eV of the edge.", "Spin–orbit coupling splits a degenerate valence top, and can make the holes' density-of-states mass lighter.", "The remaining notes are on the crystal's structure and ground state.", "Without spin–orbit coupling, a narrow gap in r²SCAN+rVV10 of a compound of Sb, Te, Hg or Tl can be too wide as well as too narrow."], "values": {"electron_mass_mₑ": 0.13, "electron_masses_by_direction_mₑ": {"in the ab plane": 0.12, "along c": 0.15}, "electron_density_of_states_mass_mₑ": 0.12, "effective_density_of_conduction_states_at_300_K_per_cm3": 1.1e+18, "conduction_bottom_at": "Γ", "distance_to_the_next_conduction_band_eV": 1.1, "hole_mass_mₑ": 1.1, "hole_masses_by_direction_mₑ": {"in the ab plane": 0.71, "along c": 29}, "hole_density_of_states_mass_mₑ": 2.0, "effective_density_of_valence_states_at_300_K_per_cm3": 7.3e+19, "valence_top_at": "Γ", "distance_to_the_next_valence_band_eV": 0.0}, "structure": {"cell": {"a": 4.145, "c": 50.699}, "sites": [["Hg", "3a", 0, 0, 0], ["Cd", "3a", 0, 0, 0.1997], ["Cd", "3a", 0, 0, 0.3999], ["Cd", "3a", 0, 0, 0.5994], ["Cd", "3a", 0, 0, 0.7998], ["S", "3a", 0, 0, 0.0503], ["S", "3a", 0, 0, 0.2497], ["S", "3a", 0, 0, 0.45], ["S", "3a", 0, 0, 0.6494], ["S", "3a", 0, 0, 0.8498]], "relaxed_in": "r²SCAN+rVV10", "starting_structure": "a calculated one from the Alexandria database"}, "ground_state": {"method": "r²SCAN+rVV10", "program": "dft", "energy_above_hull_meV_per_atom": 12, "magnetic_order": "none"}, "notes_on_the_results": {"notes": ["Two bands meet at the valence top."]}, "run_times": {"this_property": ["r²SCAN+rVV10 single point with band energies (10 atoms, 121 k-points, bands at 28 k-points): 45 s on 4 vCPUs (Intel Xeon).", "r²SCAN+rVV10 single point with band energies, 5 runs (10 atoms, 121 k-points): from 14 s (bands at 72 k-points) to 35 s (bands at 320 k-points) on 16 vCPUs (AMD EPYC), summing to 2.2 min.", "BoltzTraP2, band interpolation and Boltzmann transport (10 atoms, 6 bands, 310 irreducible k-points): 7 s on 4 vCPUs (Intel Xeon).", "Together these used 38 vCPU-minutes."]}}